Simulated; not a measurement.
{"formula": "CoNpF6", "space_group": "R-3m", "property": "relaxed structure and formation energy", "method": {"name": "r²SCAN+U (U = 2.3 eV on Co and 1 eV on Np)", "program": "dft", "known_error": "On 18 oxides and halides of Np and Pu in our tests, each left out of the fit of its elements' energies, it missed measured formation enthalpies by 0.04 eV per atom on average, but, partly against estimated enthalpies, it put some halides 0.05 to 0.27 too low."}, "notes": ["A learned potential took the relaxation's first steps, and DFT finished it. No distortion of lower symmetry was looked for, except any that an order of spins or orbitals brings, so the crystal may be unstable against one.", "The values with spin–orbit coupling rest on a further run, with no atom moved and the spins started along c. All the others leave it out.", "The hull is built from a list of measured and predicted phases of these elements, in the same method. Most of those were relaxed by a learned potential and then loosely by DFT, which in a few left the potential's cell as it was.", "The energies of the metals with a U, and of O₂, F₂ and Cl₂, each have a shift that is fitted to measured formation enthalpies.", "In our tests on fluorides of Cr and Co, the method favoured the metal's higher valence by about 0.2 eV per metal atom, which bears on the energy above the hull.", "In our tests on halides, partly against estimated enthalpies, the method favoured trivalent Np too much, by up to 0.25 eV per atom, which bears on the energy above the hull.", "The formation energy is relative to Co's fitted energy, Np's fitted energy and F₂'s fitted energy.", "Our list of phases has no other structure of this formula, so none was compared.", "The moments on neptunium are the spins alone, without the orbital moment, which opposes the spin and is usually as large or larger. The real moments on neptunium, and their order, may be quite different, or they may vanish.", "Neptunium has no stable isotope, so this crystal is radioactive.", "The formation energy isn't corrected for spin–orbit coupling.", "In our tests on five chlorides and bromides, the gap in r²SCAN with a U was up to 1.5 eV too narrow. We have tested no fluoride, whose gap may be several eV too narrow.", "r²SCAN+U can choose the wrong magnetic order, or give one to a crystal that really has none."], "caution": "Some of these results are doubtful; see the notes after them.", "structure": {"cell": {"a": 5.972, "c": 14.405}, "sites": [["Co", "3a", 0, 0, 0], ["Np", "3b", 0, 0, 0.5], ["F", "18h", 0.1617, 0.8383, 0.0797]], "relaxed_in": "r²SCAN+U (U = 2.3 eV on Co and 1 eV on Np)", "before_relaxation": {"source": "a calculated one from the Alexandria database", "space_group": "Fm-3m", "cell": {"a": 8.434}, "sites": [["Co", "4a", 0, 0, 0], ["Np", "4b", 0.5, 0.5, 0.5], ["F", "24e", 0.2425, 0, 0]]}}, "values": {"formation_energy_eV_per_atom": -3.309, "energy_above_hull_meV_per_atom": 53, "band_gap_eV": 2.78, "gap_is_direct": false, "least_direct_gap_eV": 2.89, "density_g_per_cm3": 4.59, "volume_Å3_per_atom": 18.54, "magnetic_order": "ferromagnetic", "kind_of_order_is_decided_in_this_method": true, "net_moment_μB_per_formula_unit": 6.0, "band_gap_with_spin_orbit_eV": 2.71, "dimensions_of_bonding": 3, "is_polar": false, "nearest_neighbours_Å": {"Co–F": 2.03, "Np–F": 2.17}, "neighbours": {"Co": "6 F at 2.03 Å [CoF₆ octahedron]", "Np": "6 F at 2.17 Å [NpF₆ octahedron]", "F": "1 Co at 2.03 Å and 1 Np at 2.17 Å"}, "lowest_mixture_of_other_formulas": [{"formula": "NpF4", "space_group": "C2/c", "share_of_atoms": 0.625, "formation_energy_eV_per_atom": -3.96, "structure_is_from": "OQMD"}, {"formula": "CoF2", "space_group": "P4_2/mnm", "share_of_atoms": 0.375, "formation_energy_eV_per_atom": -2.363, "structure_is_from": "the Materials Project"}], "energy_above_that_mixture_meV_per_atom": 53}, "notes_on_the_results": {"notes": ["The crystal's relaxation began in space group Fm-3m with 8 atoms in the primitive cell, and didn't keep that symmetry.", "Through its 6 F, Co shares corners with 6 Np. Through its 6 F, Np shares corners with 6 Co.", "Occupations of the d and f shells' natural orbitals, out of 1 for each spin, with U = 2.3 eV on Co and 1 eV on Np: Co, majority 1.00 × 3, 0.99 × 2 and minority 1.00 × 2, 0.08 × 2, 0.03; Np, majority 1.00 × 3, 0.11 × 3, 0.00 and minority 0.08 × 3, 0.03 × 3, 0.00. These 5f orbitals are found without spin–orbit coupling, which would mix them, so the real states are combinations of them.", "The electrons with a U may settle in several states, and this is the lowest that a search found in this cell. The orbitals with a U have less symmetry than the starting structure, and the atoms were free to follow. An order of f orbitals can distort a crystal far more here than it really does.", "The band gap runs from the top of the valence bands at the zone-boundary point k = (0, 0.5, 1) in the minority spin to the bottom of the conduction bands at the zone-boundary point k = (0.5, 0, 0.5) in the other. The least direct gap within one spin lies at the zone-boundary point k = (0.5, 0, 0.5). Here k is in the reciprocal axes of the conventional cell."]}, "run_times": {"relaxation_and_ground_state": ["The learned potential PET-OMat, first guess at the structure, which DFT may not use (8 atoms): 11 s on 4 vCPUs (AMD EPYC).", "r²SCAN+U single point, 18 runs: from 9 s (8 atoms, 50 k-points, spin-polarised, light settings) to 51 s (8 atoms, 4×4×4 k-mesh, spin-polarised) on 4 vCPUs (Intel Xeon), summing to 6.5 min.", "r²SCAN+U single point, 3 runs (32 atoms, 16 k-points, spin-polarised, light settings): 11 to 25 s each on 16 vCPUs (AMD EPYC), summing to 51 s.", "r²SCAN+U search for the lowest filling of the orbitals, 3 runs (8 atoms, 16 k-points, spin-polarised, light settings): 6 to 87 s each on 4 vCPUs (Intel Xeon), summing to 2.1 min.", "r²SCAN+U relaxation, 3 runs (8 atoms, 4×4×4 k-mesh, spin-polarised): from 31 s (4 steps) to 4.7 min (9 steps) on 4 vCPUs (Intel Xeon), summing to 6.0 min.", "r²SCAN+U relaxation, 4 runs (spin-polarised): from 19 s (8 atoms, 7×7×7 k-mesh, 2 steps) to 5.9 min (16 atoms, 256 k-points, 4 steps) on 16 vCPUs, summing to 12 min.", "r²SCAN+U single point with band energies, 3 runs (8 atoms, 8×8×8 k-mesh, spin-polarised): from 10 s (bands at 41 k-points) to 21 s (bands at 33 k-points) on 16 vCPUs, summing to 44 s.", "r²SCAN+U single point with band energies (8 atoms, 50 k-points, bands at 13 k-points, spin-polarised): 13 s on 4 vCPUs (Intel Xeon).", "r²SCAN+U+SOC single point with band energies (8 atoms, 50 k-points, bands at 13 k-points): 65 s on 4 vCPUs (Intel Xeon).", "Together these used 4.7 vCPU-hours."]}}